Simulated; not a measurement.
{"formula": "Ni3P", "space_group": "I-4", "property": "the elastic constants, and the bulk, shear and Young's moduli", "method": {"name": "small strains, starting from the crystal as relaxed in BEEF-vdW", "program": "VASP 6.6.1", "run_in": "BEEF-vdW", "as_run": ["VASP strained the relaxed crystal, in BEEF-vdW."], "in_general": "The cell is strained slightly along each independent direction, its atoms are relaxed, and the elastic constants are read from the stresses, in the ground state's own method and magnetic order. The moduli are Hill's means for a dense polycrystal at 0 K. They say how a perfect crystal gives at first, and nothing of when it yields or breaks. Our DFT code, VASP or ABINIT gives the forces and stresses, and our own scripts fit the constants to them. Outside our DFT code they also relax the atoms, and they correct VASP's stress for its cutoff."}, "notes": ["VASP strained the relaxed crystal, in BEEF-vdW."], "values": {"bulk_modulus_in_GPa": 189, "shear_modulus_in_GPa": 55, "Young's_modulus_in_GPa": 151}, "structure": {"cell": {"a": 8.999, "c": 4.403}, "sites": [["Ni", "8g", 0.0325, 0.1347, 0.227], ["Ni", "8g", 0.0775, 0.6121, 0.0077], ["Ni", "8g", 0.1686, 0.7204, 0.4963], ["P", "8g", 0.0481, 0.2145, 0.7309]], "relaxed_in": "BEEF-vdW", "starting_structure": "a measured one from the Crystallography Open Database"}, "notes_on_the_results": {"notes": ["Elastic constants in GPa (atoms relaxed under strains of about 2%, x along a and y in the plane of a and b): C₁₁ = 244, C₁₂ = 168, C₁₃ = 155, C₃₃ = 260, C₄₄ = 59.7, C₆₆ = 72.2, C₁₆ = −2.5.", "A polycrystal, by Hill's mean: bulk modulus 189 GPa, shear modulus 55.2 GPa, Young's modulus 151 GPa, Poisson's ratio 0.37."]}, "run_times": {"this_calculation": ["The learned potential PET-OMat, finite-difference Hessian to precondition DFT's relaxation, 4 runs (16 atoms): 9 to 12 s each on 4 vCPUs (AMD EPYC), summing to 44 s.", "VASP, BEEF-vdW relaxation in a fixed cell for the elastic constants, 4 runs (16 atoms, 13×13×13 k-mesh): from 2.3 h (5 steps) to 6.3 h (6 steps) on 32 vCPUs (Intel Xeon), summing to 17 h.", "Together these used 529 vCPU-hours."]}}